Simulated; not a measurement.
{"formula": "MnPt3", "space_group": "P6_3/mmc", "property": "magnetic moments under pressure", "method": {"name": "r²SCAN, from cells of slightly less and more volume with the shape and atoms relaxed, at 0 K", "program": "dft", "known_error": "In our tests of r²SCAN on three strongly magnetic metals, the net moment's fall with pressure was within 12% of the measured one in two of them, but three times too small in YFe₂, and in 29 crystals whose d ln m/d ln V was 1 or more, another meta-GGA found no magnetic order in half, and typically differed by a factor of two in the rest."}, "notes": ["The values leave out spin–orbit coupling.", "The remaining notes are on the crystal's structure and ground state.", "r²SCAN can give a metal moments that are too large, or that the real one lacks, and can choose the wrong order."], "values": {"log_moment_slope_with_log_volume": 0.54, "hydrostatic_bulk_modulus_GPa": 218}, "structure": {"cell": {"a": 5.529, "c": 4.552}, "sites": [["Mn", "2c", "1/3", "2/3", 0.25], ["Pt", "6h", 0.8336, 0.6672, 0.25]], "relaxed_in": "r²SCAN", "starting_structure": "a calculated one from the Alexandria database"}, "ground_state": {"method": "r²SCAN", "program": "dft", "energy_above_hull_meV_per_atom": 72, "magnetic_order": "ferromagnetic"}, "notes_on_the_results": {"notes": ["With 2% less and more volume (steps of 0.02 in ln V), and the shape and atoms relaxed, in the same magnetic order, the pressure changes by +4.59 and −4.14 GPa, which is a bulk modulus of 218 GPa. Each 1% of volume changes a by 0.33% and c by 0.33%.", "The integral of the spin density's size, which is 1.27 μB per atom, changes by −1.08% when squeezed and by +1.08% when stretched, so d ln m/d ln V is 0.54. The net moment changes by −0.056 and +0.056 μB per formula unit.", "The remaining notes are on the crystal's structure and ground state.", "The crystal lies 72 meV per atom above another structure of this formula, a measured one (COD 1523341) in space group Pm-3m."]}, "run_times": {"this_property": ["r²SCAN relaxation in a fixed cell, 5 runs (8 atoms, 891 k-points, spin-polarised): from 5 s (2 steps) to 21 s (3 steps) on 16 vCPUs, summing to 56 s."]}}